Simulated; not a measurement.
{"formula": "Ca3AsP", "space_group": "C2/c", "property": "orbital make-up of the electronic states", "method": {"name": "r²SCAN+rVV10, with Löwdin's projections of the states", "program": "our DFT code", "known_error": "In our tests on 61 crystals, our DFT code and VASP agreed within 0.05 eV on a centre and 1 point on a share nine times in ten, but another choice of orbitals often changes a share by 10 to 60% of itself, and typically moves a centre by 0.1 eV, or by 0.3 for an early metal's d and 0.7 for a metal's p."}, "notes": ["Our DFT code projects the states on free atoms' orbitals, made orthogonal by Löwdin's method, and our own script averages over energy, so counts and shares are approximate.", "A shell's centre is the mean energy of the middle 80% of its filled states, over all its element's atoms, and its marks are the means around their 10% and 90% points. Its count includes its share of the bonds, so a formally empty shell has one too.", "Energies are from the valence-band top, and states are counted down to −17 eV. A shell may have gaps between its marks, so its centre is a mean and needn't be a level. Weight in a distant band can pull a mark far out, and the centre too.", "The shares of the highest filled and the lowest empty state are means over any states that are degenerate with them. Those within 0.3 eV can differ, since a flatter band nearby can outweigh that state.", "The empty d shell of Ca is projected on for the shares, and not for the counts.", "The d shell of Ca is wide enough to take in part of the neighbours' states, so its weight in the filled states can be too high.", "The remaining notes are on the crystal's structure and ground state.", "The gap in r²SCAN+rVV10 is typically 20 to 30% too narrow, by our tests."], "caution": "Some of these results are doubtful; see the notes after them.", "structure": {"cell": {"a": 14.839, "b": 10.415, "c": 7.48, "beta": 94.96}, "sites": [["Ca", "8f", 0.0839, 0.1313, 0.1084], ["Ca", "8f", 0.1187, 0.4657, 0.9621], ["Ca", "8f", 0.181, 0.1611, 0.6348], ["As", "4e", 0, 0.3577, 0.25], ["As", "4e", 0, 0.8913, 0.25], ["P", "8f", 0.2466, 0.4108, 0.7067]], "relaxed_in": "r²SCAN+rVV10", "starting_structure": "a calculated one from the Alexandria database"}, "values": {"filled_shells": {"As 4s": {"electrons_per_atom": 1.8, "centre_eV": -9.19, "lower_mark_eV": -9.4, "upper_mark_eV": -8.8}, "As 4p": {"electrons_per_atom": 5.0, "centre_eV": -1.05, "lower_mark_eV": -2.1, "upper_mark_eV": -0.3}, "P 3p": {"electrons_per_atom": 5.0, "centre_eV": -1.14, "lower_mark_eV": -2.1, "upper_mark_eV": -0.4}}, "shares_within_0.3_eV_of_the_valence_band_top_percent": {"As 4p": 55, "P 3p": 23, "Ca 3d": 19, "the rest": 3}, "shares_within_0.3_eV_of_the_conduction_band_bottom_percent": {"Ca 3d": 45, "As 4s": 6, "P 3p": 4, "As 4p": 2, "the rest": 43}, "shares_of_the_highest_filled_state_percent": {"As 4p": 55, "P 3p": 26, "Ca 3d": 17, "the rest": 2}, "shares_of_the_lowest_empty_state_percent": {"Ca 3d": 34, "As 4s": 10, "P 3p": 3, "the rest": 54}}, "ground_state": {"method": "r²SCAN+rVV10", "program": "our DFT code", "energy_above_hull_meV_per_atom": 107, "magnetic_order": "none"}, "notes_on_the_results": {"notes": ["The rest of the states lies in shells that aren't named, such as most elements' outer s, or in no orbital, as between the atoms. At the conduction-band bottom it is so large that the named shells are a poor description. Most metals' empty p shells aren't projected on, so their neighbours' counts and shares take in part of that weight.", "The remaining notes are on the crystal's structure and ground state.", "Another structure of this formula, one from Alexandria in space group P2_1/c, lies 71 meV per atom below the crystal."]}, "run_times": {"this_property": ["Our DFT code, r²SCAN+rVV10 single point with density of states, 2 runs (20 atoms, 36 k-points, 392-point k-mesh for the density of states): 67 to 76 s each on 16 vCPUs (AMD EPYC).", "Of these, the runs added for the analysis of the shells (methods run: r²SCAN+rVV10) used 20 vCPU-minutes.", "Of these, the runs added for the analysis of the band edges (methods run: r²SCAN+rVV10) used 18 vCPU-minutes.", "A calculation may also rest on runs that weren't added for it."]}}